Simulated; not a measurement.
{"formula": "Ti6SiBi2", "space_group": "P-62m", "property": "electric field gradients and quadrupole couplings", "method": {"name": "r²SCAN", "program": "dft", "known_error": "In our tests on 74 crystals, none a known magnet or with a U, 83 quadrupole couplings lay typically 10% from the measured ones, but small ones can be far off, and in four salts with nearly degenerate d orbitals Fe's Mössbauer splittings were mostly 1.6 to 3 times too large."}, "notes": ["The gradients are for atoms at rest. Vzz is the tensor's principal value of largest size. A coupling is the size of eQVzz/h, for the isotope's tabulated quadrupole moment Q (Stone, IAEA, INDC(NDS)-0833, 2021, and for Bi arXiv:2503.19488). A site's number counts its element's sites in the structure's order. The gradients are calculated with harder PAW data than usual, which can change the gradients at elements other than Bi by about a tenth.", "Spin–orbit coupling is left out, which can move the gradients at and beside Bi. In our tests it moved some heavy elements' by next to nothing, and Bi's in Bi₂Se₃ by over half.", "The gradients are those of the magnetic state, whose order, uneven filling of the orbitals or slight distortion can give a site a gradient or an asymmetry that the structure's symmetry forbids. Where it makes a site's atoms differ, the largest is given. An NQR line leaves out the hyperfine field of that order, which would split it."], "caution": "Some of these results are doubtful; see the notes after them.", "structure": {"cell": {"a": 7.178, "c": 3.757}, "sites": [["Ti", "3f", 0.3739, 0, 0], ["Ti", "3g", 0.7695, 0, 0.5], ["Si", "1a", 0, 0, 0], ["Bi", "2d", "1/3", "2/3", 0.5]], "relaxed_in": "r²SCAN", "starting_structure": "a guess, made by putting other elements into another crystal's structure, and relaxing or resizing it with learned potentials"}, "values": {"sites": {"Ti1": {"Vzz_1e21_V_per_m2": -3.52, "asymmetry": 0.71, "isotope": "49Ti", "quadrupole_coupling_size_MHz": 21.0, "highest_NQR_line_MHz": 4.26}, "Ti2": {"Vzz_1e21_V_per_m2": -0.83, "asymmetry": 0.04, "isotope": "49Ti", "quadrupole_coupling_size_MHz": 4.94, "highest_NQR_line_MHz": 1.06}, "Si": {"Vzz_1e21_V_per_m2": -2.1, "asymmetry": 0.01}, "Bi": {"Vzz_1e21_V_per_m2": 9.17, "asymmetry": 0.01, "Vzz_axis": "along c", "isotope": "209Bi", "quadrupole_coupling_size_MHz": 93.6, "highest_NQR_line_MHz": 15.6}}}, "ground_state": {"method": "r²SCAN", "program": "dft", "energy_above_hull_meV_per_atom": 0, "magnetic_order": "antiferromagnetic", "kind_of_order_is_decided_in_this_method": false}, "notes_on_the_results": {"notes": ["By Löwdin's projections, Bi's p orbital along the axis of Vzz holds 1.29 electrons, and the two across it 1.33 each on average. These counts move charge from anions to cations, so they compare only between sites with like neighbours, and to about 0.03 electron. In our tests an imbalance of under 0.2 electron followed the gradient poorly.", "At Ti1, Ti2 and Si, a coarser mesh of k-points may change the gradient by up to a quarter, or by 0.04 × 10²¹ V/m² where it is small.", "The remaining notes are on the crystal's structure and ground state.", "The magnetic order is undecided, since the lowest states are too close to rank with confidence. Only some starts reach its moments, and DFT often gives such a metal moments that the real one lacks, so this one's may not be real."]}, "run_times": {"this_property": ["r²SCAN single point with electric field gradients, 2 runs (18 atoms, spin-polarised, 800 eV cutoff): 4.6 min (256 k-points) and 8.1 min (576 k-points) on 16 vCPUs (AMD EPYC).", "r²SCAN single point (18 atoms, 384 k-points, spin-polarised): 3.1 min on 16 vCPUs (AMD EPYC).", "Together these used 4.2 vCPU-hours."]}}